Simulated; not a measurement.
{"formula": "NaSmCoWO6", "space_group": "P2_1", "property": "magnetic ground state among collinear orders", "method": {"name": "r²SCAN+U (U = 2.3 eV on Co and 3 eV on W)", "program": "our DFT code", "known_error": "On oxides and halides with a U in our tests, it told rightly whether a magnet has a net moment or is an antiferromagnet in 158 of 184, missed measured ordered moments by 0.3 μB on average, and gave an order to 10 of 11 that really have none. Its competing phases and elements may have used one too. Put on one zero, their energies agreed within 0.13 meV per atom in nine of ten, but about one magnetic run in fifty ended in another state."}, "notes": ["The moments are spins alone, and a site's is that within a sphere whose radius is about 0.4 of its atom's shortest bond.", "A label such as O3 counts that element's sites, in the structure's order.", "The values with spin–orbit coupling rest on a further run, with no atom moved and the spins started along c. All the others leave it out. That run, and the one without it on the same k-points, are VASP's in r²SCAN+U, since our DFT code can't add it with our PAW files that hold 4f electrons in the core. VASP's hold them there too.", "Sm is calculated as trivalent, with its 4f electrons held in the core, so their moment and levels are left out. Its PAW file is pslibrary's, regenerated with an added f projector that was set by agreement with VASP.", "Sm's empty 4f level may really lie below the conduction band, and narrow the gap.", "The ground state's band edges weren't searched for again with spin–orbit coupling, so its gap with that may be too wide. VASP's runs for spin–orbit coupling didn't start from the ground state's filling of the orbitals, and with a U they may have ended in others.", "In our tests on oxides, the gap in r²SCAN with a U missed measured ones by 0.5 eV on average, and was about as often too wide as too narrow.", "With spin–orbit coupling a gap in r²SCAN+U is usually too narrow, so it needn't be nearer the real one than the gap without.", "The ground state's values with spin–orbit coupling are our DFT code's without it, plus the changes that VASP finds in r²SCAN+U, since our DFT code can't add it with our PAW files that hold 4f electrons in the core."], "caution": "Some of these results are doubtful; see the notes after them.", "values": {"magnetic_order_without_4f_moments": "antiferromagnetic", "kind_of_order_is_decided_in_this_method": true, "net_moment_without_4f_moments_μB_per_formula_unit": 0.0, "site_moments_without_4f_moments_μB": {"Co": [2.61, -2.61], "O3": [0.04, -0.04]}, "with_spin_orbit": {"sizes_of_spin_moments_without_4f_moments_μB": {"Co": 2.62}}, "without_it_on_the_same_k_points": {"sizes_of_spin_moments_without_4f_moments_μB": {"Co": 2.63}}, "list_of_orders": [{"order": "the ground state's order (spins opposed in all of the Co–Co pairs at 5.42 Å, all at 5.47 Å, none at 5.49 Å and 1/3 at 5.54 Å)", "energy_meV_per_magnetic_atom": -3.3}, {"order": "spins opposed in all of the Co–Co pairs at 5.42 Å, none at 5.47 Å, all at 5.49 Å and 1/3 at 5.54 Å", "energy_meV_per_magnetic_atom": -2.4}, {"order": "spins opposed in none of the Co–Co pairs at 5.42 Å, all at 5.47 Å, all at 5.49 Å and none at 5.54 Å", "energy_meV_per_magnetic_atom": -2.0}, {"order": "spins opposed in none of the Co–Co pairs at 5.42 Å, half at 5.47 Å, half at 5.49 Å and 2/3 at 5.54 Å", "energy_meV_per_magnetic_atom": -1.4}, {"order": "parallel spins", "energy_meV_per_magnetic_atom": 0}]}, "structure": {"cell": {"a": 5.415, "b": 5.543, "c": 7.83, "beta": 90.3}, "sites": [["Na", "2a", 0.246, 0, 0.0007], ["Sm", "2a", 0.2627, 0.0906, 0.5001], ["Co", "2a", 0.2505, 0.5391, 0.7525], ["W", "2a", 0.2418, 0.535, 0.2328], ["O", "2a", 0.0448, 0.219, 0.7793], ["O", "2a", 0.0715, 0.2414, 0.2148], ["O", "2a", 0.1563, 0.508, 0.4936], ["O", "2a", 0.3302, 0.5652, 0.0107], ["O", "2a", 0.4446, 0.8082, 0.3092], ["O", "2a", 0.4725, 0.835, 0.6927]], "relaxed_in": "r²SCAN+U (U = 2.3 eV on Co and 3 eV on W)", "starting_structure": "a calculated one from the Open Quantum Materials Database"}, "ground_state": {"method": "r²SCAN+U", "program": "our DFT code", "energy_above_hull_meV_per_atom": 0}, "notes_on_the_results": {"notes": ["By their coarse meshes of k-points, the list's energies can be several meV off.", "Spins are opposed in all of the Co–Co pairs at 5.42 Å and in all at 5.47 Å. The spins form alternating (101) layers, 4.4 Å apart.", "This is the lowest state found from 11 collinear starts. The list's distances and energies, per Co, are from rougher runs with fewer k-points, on the structure relaxed from parallel spins. With the full k-points, and relaxed only where that promised a gain, this state lies 3.3 meV per Co below parallel spins. Relaxing this order promised next to no gain, so its structure is the one to which the parallel start relaxed. The list leaves out further states, from −1.1 up.", "The electrons with a U may settle in several states, and this is the lowest that a search found in this cell."]}}